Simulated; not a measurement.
{"formula": "Hf4GeAs", "space_group": "P4/mcc", "property": "optical response and colour of a metal", "method": {"name": "r²SCAN", "program": "dft", "known_error": "In our tests on 21 metals, its reflectance near 633 nm missed the measured one by 4 percentage points in the median, but by 19 to 28 in copper, TiN and AuAl₂, and in an earlier test by 38 in VN."}, "notes": ["The spectrum is that of independent particles, without local fields or spin–orbit coupling. The free electrons' damping isn't calculated, but taken as 0.1 eV. The transitions between bands are smeared by 0.1 eV, and their lifetimes, which would smooth peaks and dips, are left out.", "A reflectance is a flat surface's at normal incidence, and the colour is that of its mirror reflection in daylight. They and ε are means over polarisations. The film is free-standing and has that mean ε, and the sunlight is AM1.5G. The sphere is far smaller than the wavelength, and a value for a range is a mean over photon energy.", "The lowest plasmon is taken as the first energy at which ε₁ rises through zero with an ε₂ under 2, or under 5 if that zero is sharp. The strongest peak of energy loss can lie far higher. Over 8 eV ε₁ often grazes zero, so the plasmon can be many eV wide, and another zero could have counted. Its energy hasn't been tested against measurement."], "structure": {"cell": {"a": 6.53, "c": 5.368}, "sites": [["Hf", "8m", 0.1564, 0.3434, 0], ["Ge", "2a", 0, 0, 0.25], ["As", "2c", 0.5, 0.5, 0.25]], "relaxed_in": "r²SCAN", "starting_structure": "a calculated one from the Alexandria database"}, "values": {"unscreened_plasma_energy_of_free_electrons_eV": 3.86, "least_unscreened_plasma_energy_over_polarisations_eV": 2.3, "polarisation_of_plasmon_and_onset": "along c", "lowest_plasmon_eV": 18.81, "interband_onset_eV": null, "reflectance_percent": {"450 nm": 45, "550 nm": 50, "633 nm": 51, "650 nm": 51}, "permittivity_at_633_nm": {"ε1": 5.4, "ε2": 19}, "interband_ε2": {"0.5 eV": 42, "0.75 eV": 28, "1 eV": 22, "1.25 eV": 22, "1.5 eV": 20, "2 eV": 19, "3 eV": 15, "5 eV": 9.9}, "colour_CIELAB": {"L*": 76, "a*": -1, "b*": 5, "C*": 5}, "sunlight_absorbed_by_an_opaque_piece_percent": 46, "daylight_through_a_10_nm_film_percent": 24, "width_of_hyperbolic_range_eV": 0.0, "absorption_of_a_small_sphere_in_water_um2_per_um3": {"400 to 700 nm": 13, "700 to 1350 nm": 4.9}, "mean_interband_ε2_from_800_to_2500_nm": 25}, "ground_state": {"method": "r²SCAN", "program": "dft", "energy_above_hull_meV_per_atom": 19, "magnetic_order": "none"}, "notes_on_the_results": {"notes": ["The free electrons' plasma energy is 3.86 eV (2.3 across c and 5.8 along c). The plasmon is given for light polarised along c, where the crystal conducts best. That polarisation's ε₁ first rises through zero at 2.49 eV, but with an ε₂ of 13 that is too damped to count as a plasmon. The lowest zero that is sharp, or has little loss, is the plasmon at 18.81 eV.", "Up to 8 eV, the mean ε₂ of the transitions between bands has a local peak of 12 at 6.6 eV. For light polarised along c, the ε₂ of the transitions between bands is already over 1 at 0.3 eV, the lowest energy that is looked at, so no onset is given. A clear window, in which it stays under 1 just above the plasmon, is looked for only where the plasmon lies under 5 eV.", "At 633 nm, by axis, ε is 8.6 + 21i across c and −1.1 + 17i along c. Depending on the polarisation, it reflects 50% across c and 52% along c, a contrast of 2 points.", "The absorption of a small sphere of it in water has no strong, clear peak between 0.5 and 5 eV, but rises to 45 μm² per μm³ by 5 eV. The sphere's plasmon needs ε₁ near −3.5 and a small ε₂.", "From 0.39 eV to 2.48 eV, ε₁ is negative for one polarisation and positive for another, and that is the widest of several such stretches. But to count as hyperbolic it has to be larger in size than ε₂ in both, and no such range is 0.05 eV wide. Within that stretch it comes nearest at 1.10 eV, where ε is 16 + 24i across c and −21 + 20i along c."]}, "run_times": {"this_property": ["r²SCAN single point with independent-particle optics (12 atoms, 250 k-points, 243 bands, k·p interpolation between the k-points): 2.2 min on 4 vCPUs (AMD EPYC)."]}}